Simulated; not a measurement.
{"formula": "NiF2", "space_group": "P4_2/mnm", "property": "lattice thermal conductivity", "of": {"temperature_K": 600}, "method": {"name": "the phonons' Boltzmann equation with three-phonon, four-phonon and isotope scattering but none by spins, and wave-like tunnelling between branches, on forces from r²SCAN+U", "program": "The DFT code, phono3py 4.13 and FourPhonon 1.3, with our own scripts for the force constants", "known_error": "In our test of r²SCAN near 300 K on 44 crystals that are bonded in three dimensions, it lay typically 13% above single crystals' measured values and 50% above polycrystals', and one in ten was off by a factor of 2. None of those was a metal or a magnet, or held hydrogen."}, "notes": ["The conductivity is a mean over directions, for the perfect lattice as it is at 0 K, whether or not that survives to this temperature.", "The force constants were fitted to the forces in 108 randomly displaced supercells, with Born charges found by perturbation theory with PBEsol+U, on the crystal as relaxed in that, with a U of 6.2 eV on Ni.", "The forces are those of the antiferromagnetic state that was calculated, at 0 K. Heat that the spins carry is left out, and so is their scattering of phonons. That scattering would lower the lattice's part, above all where the spins are disordered. In our test at 300 K, MnF₂, MnO and MnTe, and NiO and Fe₂O₃ with a U, came out at 0.7 to 1.4 times their measured conductivities, but Cr₂O₃ at 3.4 times.", "The strongest bonds set the cubic forces' share, which says little of a loosely held atom.", "The carriers' medians are weighted by the heat that each mode carries, and that of the free path needn't be the product of the other two. These medians follow whichever modes still carry the heat, so more scattering can raise them.", "Branches are counted from the lowest at each wavevector.", "The phonons' mesh has 2,057 wavevectors, and a listed mode's share of the heat is that of all its equivalent wavevectors together. The modes nearest Γ also stand for the longer waves that the mesh misses, so their shares, and those of the lowest frequencies, depend on the mesh. The four-phonon rates are sampled at random, so the lifetime and share of a mode that is scattered mostly that way can be far off.", "Tunnelling between branches is in the conductivity, and is left out of the shares of the heat and of the medians.", "The heat capacity and the diffusivity too are the vibrations' alone.", "Wavevectors q are in the reciprocal axes of the conventional cell.", "The remaining notes are on the crystal's structure and ground state.", "In our tests on five chlorides and bromides, the gap in r²SCAN with a U was up to 1.5 eV too narrow. We have tested no fluoride, whose gap may be several eV too narrow.", "r²SCAN+U can choose the wrong magnetic order, or give one to a crystal that really has none."], "values": {"conductivity_W_per_m_K": 8.1, "conductivity_by_axis_W_per_m_K": {"a": 6.5, "b": 6.5, "c": 11}, "isotopically_pure_conductivity_W_per_m_K": 8.1, "conductivity_in_100_nm_grains_W_per_m_K": 6.6, "conductivity_by_axis_within_one_100_nm_grain_W_per_m_K": {"a": 5.3, "b": 5.3, "c": 9.2}, "frequency_below_which_heat_is_carried_in_100_nm_grains_cm-1": {"50%": 124, "90%": 241}, "percent_of_heat_by_the_lowest_three_branches_in_100_nm_grains": 56, "lattice_thermal_diffusivity_mm2_per_s": 2.3, "isochoric_heat_capacity_MJ_per_m3_K": 3.55, "heat_carriers": {"median_free_path_nm": 9.6, "median_speed_km_per_s": 3.0, "median_lifetime_ps": 2.9, "percent_of_heat_capacity_that_carries_half_the_heat": 3.8}, "frequency_below_which_heat_is_carried_cm-1": {"50%": 108, "90%": 227}, "percent_of_heat_by_frequency_cm-1": {"0 to 50": 23, "50 to 100": 22, "100 to 150": 25, "150 to 200": 14, "200 to 250": 8, "250 to 300": 4, "over 300": 3}, "percent_of_heat_by_branch": {"1": 31, "2": 21, "3": 10, "4": 13, "5": 6, "6": 4, "7 to 18": 15}, "modes_that_carry_the_most_heat": [{"branch": 1, "at": "q = (1/11, 0, 0)", "equivalent_wavevectors": 4, "frequency_cm-1": 20, "speed_km_per_s": 3.1, "lifetime_ps": 87, "percent_of_heat": 2.4}, {"branch": 1, "at": "q = (1/11, 0, 1/17)", "equivalent_wavevectors": 8, "frequency_cm-1": 27, "speed_km_per_s": 3.0, "lifetime_ps": 51, "percent_of_heat": 2.3}, {"branch": 3, "at": "q = (0, 0, 1/17)", "equivalent_wavevectors": 2, "frequency_cm-1": 44, "speed_km_per_s": 6.8, "lifetime_ps": 26, "percent_of_heat": 1.7}, {"branch": 2, "at": "q = (1/11, 1/11, 1/17)", "equivalent_wavevectors": 8, "frequency_cm-1": 41, "speed_km_per_s": 3.7, "lifetime_ps": 24, "percent_of_heat": 1.4}, {"branch": 2, "at": "q = (1/11, 0, 1/17)", "equivalent_wavevectors": 8, "frequency_cm-1": 36, "speed_km_per_s": 4.1, "lifetime_ps": 17, "percent_of_heat": 1.4}, {"branch": 2, "at": "q = (1/11, 0, 0)", "equivalent_wavevectors": 4, "frequency_cm-1": 30, "speed_km_per_s": 4.6, "lifetime_ps": 22, "percent_of_heat": 1.3}, {"branch": 3, "at": "q = (1/11, 0, 1/17)", "equivalent_wavevectors": 8, "frequency_cm-1": 57, "speed_km_per_s": 6.3, "lifetime_ps": 6.3, "percent_of_heat": 1.2}, {"branch": 2, "at": "q = (0, 0, 1/17)", "equivalent_wavevectors": 2, "frequency_cm-1": 20, "speed_km_per_s": 3.1, "lifetime_ps": 87, "percent_of_heat": 1.2}], "heat_capacity_weighted_anharmonic_linewidth_percent_of_frequency": 3.3, "cubic_forces_at_classical_thermal_displacements_percent_of_harmonic": 28, "four_phonon_percent_of_heat_carrying_phonons_scattering": 17, "tunnelling_percent_of_conductivity": 4}, "structure": {"cell": {"a": 4.663, "c": 3.073}, "sites": [["Ni", "2a", 0, 0, 0], ["F", "4f", 0.303, 0.303, 0]], "relaxed_in": "r²SCAN+U (U = 2.4 eV on Ni)", "starting_structure": "a calculated one from the Materials Project"}, "ground_state": {"method": "r²SCAN+U", "program": "dft", "energy_above_hull_meV_per_atom": 0, "magnetic_order": "antiferromagnetic"}, "notes_on_the_results": {"notes": ["The conductivity would be 23% higher without four-phonon scattering, and 2% lower in the relaxation-time approximation.", "Our own correction for the longest sound waves, which phono3py's mesh samples poorly, gives 7% of the conductivity.", "The grains' walls are taken to scatter every phonon. The conductivity in grains includes 0.35 W/(m K) of tunnelling, which was calculated again with the walls' scattering added to the modes' widths. The values by axis within one grain include tunnelling.", "Tunnelling isn't calculated again for the mean values without four-phonon scattering and with one isotope of each element, but is held at 0.35 W/(m K).", "By the fitted force constants, the lowest optical mode at Γ is 60 cm⁻¹, moving the atoms mostly perpendicular to c, with 100% of its kinetic energy on F; and the lowest mode of the waves that double the cell, at M, is 92 cm⁻¹, moving the atoms mostly perpendicular to c, with 75% of its kinetic energy on Ni and 25% on F. A mode can be low because its atoms are heavy, so these shares needn't show which atom is held most loosely.", "A separate calculation of its harmonic spectrum, by frozen waves, found no imaginary mode at its own wavevectors.", "The remaining notes are on the crystal's structure and ground state.", "The crystal's relaxation began in space group Pnnm with 6 atoms in the primitive cell, and ended within 0.03 Å of the higher symmetry of space group P4_2/mnm."]}, "run_times": {"this_property": ["Drawing of randomly displaced supercells: 1 s on 4 vCPUs (AMD EPYC).", "r²SCAN+U single point, 106 runs (spin-polarised): from 12 s (18 atoms, 12 k-points) to 47 s (30 atoms, 12 k-points) on 4 vCPUs (AMD EPYC), summing to 39 min.", "r²SCAN+U single point, 6 runs (30 atoms, spin-polarised): from 14 s (18 k-points) to 21 s (3×3×3 k-mesh) on 16 vCPUs (AMD EPYC), summing to 1.7 min.", "PBEsol+U single point (6 atoms, 128 k-points, spin-polarised): 9 s on 4 vCPUs (AMD EPYC).", "PBEsol+U relaxation (6 atoms, 128 k-points, spin-polarised, 6 steps): 11 s on 4 vCPUs (AMD EPYC).", "PBEsol+U relaxation (6 atoms, 540 k-points, spin-polarised, 2 steps): 11 s on 16 vCPUs (AMD EPYC).", "PBEsol+U single point with band energies, 3 runs (6 atoms, 540 k-points, spin-polarised): from 12 s (bands at 29 k-points) to 24 s (bands at 253 k-points) on 4 vCPUs (AMD EPYC), summing to 52 s.", "PBEsol+U DFPT permittivity and Born charges with their ground state (6 atoms, 128 k-points, spin-polarised): 37 s on 16 vCPUs (AMD EPYC).", "phono3py and FourPhonon, phonon Boltzmann transport with three-phonon scattering and randomly sampled four-phonon processes, after a fit of force constants to given forces (6 atoms, 2,057 three-phonon q-points): 4.4 min on 16 vCPUs (Intel Xeon).", "Together these used 4.5 vCPU-hours."]}}